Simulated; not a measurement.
{"formula": "YFeO3", "space_group": "Pnma", "property": "relaxed structure and ground state", "method": {"name": "BEEF-vdW", "program": "VASP 6.6.1", "in_general": "The crystal is relaxed with density functional theory in VASP, a plane-wave PAW code, using BEEF-vdW, a nonlocal van der Waals functional that was trained on molecules, solids and surfaces, with spin. DFT starts from a learned potential's guess (PET-MAD or PET-OMat) where that lies near the starting structure, and from the starting structure too where the guess goes far. A few collinear magnetic orders are tried wherever a moment survives, and the relaxation keeps the starting symmetry unless such an order lowers it. All this is at 0 K, for perfectly ordered crystals, without zero-point energy, spin–orbit coupling or a Hubbard U. VASP gives the energies, forces and stresses, and our own optimiser moves the atoms and the cell, with the stress corrected for the finite cutoff."}, "structure": {"cell": {"a": 5.667, "b": 7.7, "c": 5.313}, "sites": [["Y", "4c", 0.071, 0.25, 0.4784], ["Fe", "4a", 0, 0, 0], ["O", "4c", 0.4576, 0.25, 0.616], ["O", "8d", 0.1943, 0.5595, 0.6932]], "relaxed_in": "BEEF-vdW", "starting_structure": "a measured one from the Crystallography Open Database", "before_relaxation": {"space_group": "Pnma", "cell": {"a": 5.588, "b": 7.595, "c": 5.274}, "sites": [["Y", "4c", 0.0685, 0.25, 0.4821], ["Fe", "4a", 0, 0, 0], ["O", "4c", 0.4603, 0.25, 0.6104], ["O", "8d", 0.1954, 0.5567, 0.6922]]}}, "values": {"volume_Å3_per_atom": 11.59, "density_g_per_cm3": 5.52, "formation_energy_eV_per_atom": -2.484, "band_gap_eV": 0.83, "least_direct_gap_eV": 0.83, "magnetic_order": "antiferromagnetic", "net_spin_moment_μB_per_formula_unit": 0.0, "largest_atomic_spin_moment_μB": 3.63}, "measured": ["Measured at an unlisted temperature: a = 5.588 Å, b = 7.595 Å and c = 5.274 Å (Acta Crystallographica B, 1995; COD 2101386). The relaxed volume is 3.6% larger. In the measured cell, the relaxed fractional coordinates put every atom within 0.04 Å of its measured place."], "notes_on_the_results": {"notes": ["Relaxed YFeO₃: space group Pnma, 20 atoms in the primitive cell, 11.59 Å³ per atom, 5.52 g/cm³", "Neighbours: Y has 8 O at 2.25 to 2.73 Å [1 more O at 3.22 Å]. Fe has 6 O (2 at 2.02, 2 at 2.04 and 2 at 2.06 Å) [FeO₆ octahedron]. O1 has 2 Fe at 2.04 Å (142° apart) and 2 Y at 2.25 and 2.31 Å. O2 has 2 Fe at 2.02 and 2.06 Å (144° apart) and 3 Y (1 at 2.29, 1 at 2.49 and 1 at 2.73 Å). The shortest Y–Fe distance is 3.10 Å, Y–Y 3.73 Å and Fe–Fe 3.85 Å.", "Formation energy: −2.484 eV per atom, from hcp Y (space group P6_3/mmc), ferromagnetic bcc Fe (space group Im-3m) and O₂ molecules.", "Magnetism: antiferromagnetic, with no net moment. Spins are opposed in all of the Fe–Fe pairs at 3.85 Å and in all at 3.88 Å. The spins form alternating (110) layers, 2.3 Å apart. The pairs that O bridges at over 140° are Fe–O–Fe at 3.85 Å (142°) and 3.88 Å (144°), all opposed. The moments within atomic spheres, whose radii are about 0.4 of each atom's shortest bond and so grow with it, are Fe ±3.63 μB.", "This is the lowest state found from 19 collinear starts. On the structure relaxed from parallel spins, rougher runs with fewer k-points give the states these energies in meV per Fe, by the share of Fe–Fe pairs that are opposed: this order (all at 3.78 Å, all at 3.91 Å and none at 5.29 Å), −210; half at 3.78 Å, all at 3.91 Å and none at 5.29 Å, −159; none at 3.78 Å, all at 3.91 Å and none at 5.29 Å, −126; all at 3.78 Å, half at 3.91 Å and none at 5.29 Å, −126; parallel, 0. With each relaxed and with the full k-points, this state lies 275 meV per Fe below parallel spins. The list leaves out further states, from −120 up. In the list, the state at 0 is a metal.", "Band gap (BEEF-vdW): 0.83 eV, direct, at the zone-boundary point k = (0, 0.5, 0.5). Here k is in the reciprocal axes of the conventional cell."]}, "run_times": {"this_calculation": ["VASP, BEEF-vdW single point, 25 runs: from 73 s (20 atoms, 72 k-points, light settings) to 51 min (40 atoms, 32 k-points, spin-polarised, light settings) on 32 vCPUs, summing to 5.0 h.", "The learned potential PET-OMat, finite-difference Hessian to precondition DFT's relaxation, 4 runs (20 atoms): 8 to 13 s each on 4 vCPUs (Intel Xeon), summing to 41 s.", "VASP, BEEF-vdW relaxation, 4 runs (20 atoms, spin-polarised): from 15 min (54 k-points, 8 steps) to 64 min (90 k-points, 15 steps) on 32 vCPUs, summing to 2.1 h.", "VASP, BEEF-vdW single point with band energies (20 atoms, 96 k-points, bands at 204 k-points, spin-polarised): 21 min on 32 vCPUs (AMD EPYC).", "Together these used 238 vCPU-hours."]}}